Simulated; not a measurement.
{"formula": "BiAlO3", "space_group": "R3m", "property": "electric field gradients and quadrupole couplings", "method": {"name": "r²SCAN", "program": "dft", "known_error": "In our tests on 74 crystals, 83 quadrupole couplings of various elements lay typically 10% from the measured ones, and within 25% four times in five, though small ones can be far off."}, "notes": ["The gradients are for atoms at rest. Vzz is the tensor's principal value of largest size. A coupling is the size of eQVzz/h, for the isotope's tabulated quadrupole moment Q (Stone, IAEA, INDC(NDS)-0833, 2021, and for Bi arXiv:2503.19488). The gradients are calculated with harder PAW data than usual, which can change the gradients at elements other than Bi by about a tenth.", "Spin–orbit coupling is left out, which can move the gradients at and beside Bi. In our tests it moved some heavy elements' by next to nothing, and Bi's in Bi₂Se₃ by over half.", "The remaining notes are on the crystal's structure and ground state.", "A measured crystal that otherwise matches it is reported with a distortion to a lower symmetry, which the calculated one lacks.", "The measured crystal that matches it was made under high pressure, and may be only metastable at normal pressure.", "With spin–orbit coupling a gap in r²SCAN is usually too narrow, so it needn't be nearer the real one than the gap without."], "caution": "The crystal's structure or ground state is in some doubt; see the notes after the results.", "values": {"sites": {"Bi": {"Vzz_1e21_V_per_m2": -51.6, "asymmetry": 0.0, "Vzz_axis": "along c", "isotope": "209Bi", "quadrupole_coupling_size_MHz": 527, "highest_NQR_line_MHz": 87.8}, "Al": {"Vzz_1e21_V_per_m2": 0.44, "asymmetry": 0.0, "isotope": "27Al", "quadrupole_coupling_size_MHz": 1.58, "highest_NQR_line_MHz": 0.473}, "O": {"Vzz_1e21_V_per_m2": -2.86, "asymmetry": 0.49, "isotope": "17O", "quadrupole_coupling_size_MHz": 1.77, "highest_NQR_line_MHz": 0.509}}}, "structure": {"cell": {"a": 5.375, "c": 6.728}, "sites": [["Bi", "3a", 0, 0, 0], ["Al", "3a", 0, 0, 0.4416], ["O", "9b", 0.161, 0.839, 0.2483]], "relaxed_in": "r²SCAN", "starting_structure": "a calculated one from the Open Quantum Materials Database"}, "ground_state": {"method": "r²SCAN", "program": "dft", "energy_above_hull_meV_per_atom": 57, "magnetic_order": "none"}, "notes_on_the_results": {"notes": ["By Löwdin's projections, Bi's p orbital along the axis of Vzz holds 0.61 electrons, and the two across it 0.49 each on average. These counts move charge from anions to cations, so they compare only between sites with like neighbours, and to about 0.03 electron. In our tests an imbalance of under 0.2 electron followed the gradient poorly.", "The remaining notes are on the crystal's structure and ground state.", "The crystal's relaxation began in space group Cm with 5 atoms in the primitive cell, and ended within 0.03 Å of the higher symmetry of space group R3m.", "Another structure of this formula, one built by analogy with a form of BiGaO₃, in space group Pcca, lies 10 meV per atom below the crystal.", "Without spin–orbit coupling, a wide gap in r²SCAN of an oxide of Bi is typically within about 10% of the measured edge of absorption."]}, "run_times": {"this_property": ["r²SCAN single point with electric field gradients (5 atoms, 700 k-points, 800 eV cutoff): 21 s on 4 vCPUs (AMD EPYC).", "r²SCAN single point (5 atoms, 700 k-points): 11 s on 4 vCPUs (AMD EPYC).", "Together these used 2.1 vCPU-minutes."]}}